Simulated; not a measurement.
{"what": "The least recoil energy that knocks OH off a surface, as in sputtering and in the ion step of plasma atomic layer etching", "surface": "α-cristobalite SiO₂(101) with 2.4 OSiMe₃ and 2.4 OH per nm²", "kick": "It's given to the group OH, led by its O, along the outward normal. All its atoms get the same velocity, whereas a real collision usually hits one. Of a recoil of the O alone, only 94% would be the motion of the group as a whole, so its threshold could be quite different.", "series": "Other records change the material, its ending, the modifier, its coverage, the kicked atoms or the angle.", "method": "Born–Oppenheimer molecular dynamics in plane-wave PAW DFT, with r²SCAN in VASP, a cutoff of 400 eV and no dipole correction. It has Γ alone, Gaussian smearing of 0.08 eV, whose free energy it follows, and the PAW files C, H, O and Si.", "search": "The kicked atoms are given one common velocity, and the rest start still, at 0 K. Velocity Verlet moves them on VASP's forces, with no thermostat and a time step that keeps each move under about 0.1 Å. As bonds stretch, the electrons are solved again from spin-polarised starts, and a lower state is taken. A trial near the threshold then goes back to about where that state became the lower. The energy that it still gains is added to the outward motion of the kicked atoms and their ligands. A trial ends once the leading atom has turned back, or has come clear, with whatever it carries, by 2.5 Å more than the covalent radii's sum and at least 4 Å, or by 0.8 Å less once it's over the whole slab and pulled by under 0.2 eV/Å. One that does neither in 1.6 ps or 700 steps, or that nears the slab's next image, counts as not leaving. One that is clear counts as leaving if it has energy to spare. That is its kinetic energy along the normal, less the binding that remains and the numerical drift of the total energy, of which a hot molecule, or one with atoms that weren't kicked, is charged only its rise's share. The binding comes from the slab and the fragment calculated apart, each neutral and as it stands. Kicks are tried until one that takes it off and one that doesn't lie within 6%. That assumes that a stronger kick never does less, which can fail where the atom runs into others or can take them with it. Where that seemed likely, a weaker kick was tried too.", "limits": "This is one site and one direction, and counts only the first flight. What leaves is taken to be neutral, and the electrons stay in their lowest state that was found. Their total spin is free to change, which a real flight may be too quick for, and would then cost more. There are no vibrations, which would spread the threshold, and no spin–orbit coupling, which would lower it for a heavy open-shell atom. It isn't the ion energy at which sputtering begins, since an ion passes on only part of its energy, and that has to be turned outwards.", "check_against_measurements": "Three thresholds in r²SCAN were checked against electron-beam damage. A threshold's largest part is the energy to free an atom, which was checked by 24 elements' cohesive energies, without zero-point or spin–orbit terms. In r²SCAN those are a mean of 0.36 eV (6%) off, and the differences between elements 0.51 eV (25%), of which 94% have the right sign. The three thresholds meet the marks that were set beforehand, and those differences miss theirs, of 20%. Neither check has a surface of this sort, so it's unchecked.", "slab": "C₁₂H₄₈O₆₄Si₃₆, over 163 Å². The slab was cut from the bulk crystal, with two sheets of tetrahedra. Its lowest layers are held at the bulk's places, and their cut bonds are capped with H. Its top was annealed with the learned potential PET-MAD-S 1.6, and r²SCAN+rVV10 then chose among several forms. SiMe₃ took the place of H in half of the silanols. The groups are crowded, and this is one of several ways to place them. Its lattice is r²SCAN+rVV10's, from our DFT code. Its free atoms were relaxed in r²SCAN in VASP, to a largest force of 0.04 eV/Å.", "threshold_in_r²SCAN": {"eV": 7.21, "between_eV": [7.016, 7.402], "found": "as the middle of those two kicks, to within 2.7%", "the_O_leaves_just_above_it_as": "OH", "ratio_to_the_frozen_removal_energy": 1.2}, "the_kicked_atoms": {"about": "In r²SCAN, before the kick. Bonds are judged by distance, up to 1.25 times the covalent radii's sum, but none is counted between a compound's cations, and only one for an H on a non-metal. Bader's charges scatter by about 0.1 e between like atoms.", "kicked_mass_Da": 17.0, "depth_of_the_O_under_the_highest_atom_Å": 4.38, "bonds_to_the_rest_Å": {"O–Si": [1.62]}, "bonds_within_the_group_Å": {"O–H": [0.96]}, "Bader_charges_e": {"the_kicked_O": -1.48, "the_whole_group": -0.8, "mean_of_the_atoms_that_hold_it": {"Si": 3.22}}, "the_slab's_gap_on_these_k_points_eV": 6.01}, "frozen_removal_energy": {"about": "The energy to take the kicked atoms far away with every atom frozen, theirs and the slab's, as single points on the r²SCAN structure. The slab and the free atoms are each neutral, and each the lowest that a few starting spins led to. The other methods start from r²SCAN's electronic states, and only rVV10 has long-range dispersion. Nothing relaxes, so it's more than a desorption energy.", "eV": {"r²SCAN": 6.01, "r²SCAN+rVV10": 6.11, "PBEsol": 6.29, "RPBE": 5.58, "HSE06": 5.94}, "the_methods": "agree that it costs energy", "spread_eV": 0.71, "spread_%_of_r²SCAN's": 11.9, "moments_in_r²SCAN_μB": {"free OH": 1, "the slab that is left": 1.0}}, "trials_in_r²SCAN": [{"kick_eV": 7.016, "outcome": "the O turned back", "after_fs": 805, "steps_calculated": 545, "highest_rise_of_the_group's_centre_Å": 5.11, "gained_by_changes_of_spin_state_eV": 0.01, "drift_of_the_total_energy_%_of_the_kick": 0.8}, {"kick_eV": 7.402, "outcome": "OH leaves", "after_fs": 203, "steps_calculated": 143, "highest_rise_of_the_group's_centre_Å": 6.1, "kinetic_energy_along_the_normal_eV": 0.41, "binding_that_remains_eV": 0.06, "spare_eV": 0.23, "gained_by_changes_of_spin_state_eV": 0.02, "drift_of_the_total_energy_%_of_the_kick": 1.6}, {"kick_eV": 8.72, "outcome": "OH leaves", "after_fs": 122, "steps_calculated": 89, "highest_rise_of_the_group's_centre_Å": 6.52, "kinetic_energy_along_the_normal_eV": 1.92, "binding_that_remains_eV": -0.01, "spare_eV": 1.83, "gained_by_changes_of_spin_state_eV": 0.17, "drift_of_the_total_energy_%_of_the_kick": 1.1}], "the_slowest_flight_that_left": {"about": "In r²SCAN, after the kick of 7.402 eV. The rise, the kinetic energy and the pull are along the normal, for the centre of mass of the kicked atoms with any ligands that hung on them, less any that have broken away. Their moment is that within the PAW spheres, which hold only part of it.", "columns": ["fs", "rise_Å", "kinetic_energy_eV", "the_cell's_potential_energy_eV", "pull_back_eV_per_Å", "moment_μB"], "rows": [[6.15, 0.53, 5.53, 1.83, 4.67, 0.0], [13.6, 1.05, 3.32, 3.8, 3.7, 0.0], [22.52, 1.53, 1.92, 5.05, 2.03, 0.43], [34.52, 2.02, 1.21, 5.64, 1.01, 0.6], [49.52, 2.53, 0.82, 6.05, 0.65, 0.62], [67.52, 3.03, 0.59, 6.35, 0.3, 0.67], [87.02, 3.51, 0.49, 6.6, 0.15, 0.72], [109.52, 4.03, 0.46, 6.61, 0.03, 0.75], [130.52, 4.5, 0.45, 6.46, 0.02, 0.77], [153.02, 5.01, 0.44, 6.32, -0.02, 0.76], [175.52, 5.51, 0.43, 6.26, 0.04, 0.73], [198.02, 6.01, 0.42, 6.38, 0.06, 0.72]], "hardest_pull_eV_per_Å": 4.69, "at_a_rise_of_Å": 0.45, "as_OH_comes_clear": {"angle_from_the_normal_deg": 30, "kinetic_energy_of_its_sideways_motion_eV": 0.14, "kinetic_energy_of_its_rotation_and_vibration_eV": 0.02, "kinetic_energy_of_the_slab_eV": 0.52, "largest_move_of_an_atom_of_the_slab_Å": 0.41}}, "tests_of_the_method": {"The frozen removal energy in r²SCAN on a shifted 2×2 mesh": {"eV": 6.01, "difference_eV": 0.0, "difference_%": 0.0}}, "structure": {"about": "In Å, with atoms counted from 0.", "cell": [[12.857, 0.0, 0.0], [-2.052, 12.692, 0.0], [0.0, 0.0, 26.1]], "symbols": ["O", "O", "O", "O", "Si", "Si", "Si", "Si", "O", "O", "O", "O", "Si", "Si", "Si", "Si", "O", "O", "O", "O", "O", "O", "O", "O", "Si", "Si", "Si", "Si", "O", "O", "O", "O", "Si", "Si", "Si", "Si", "O", "O", "O", "O", "O", "O", "O", "O", "O", "O", "O", "O", "O", "O", "O", "O", "Si", "Si", "Si", "Si", "O", "O", "O", "O", "Si", "Si", "Si", "Si", "O", "O", "O", "O", "O", "O", "O", "O", "Si", "Si", "Si", "Si", "O", "O", "O", "O", "Si", "Si", "Si", "Si", "O", "O", "O", "O", "H", "H", "H", "H", "H", "H", "H", "H", "O", "O", "O", "O", "H", "H", "H", "H", "O", "Si", "C", "H", "H", "H", "C", "H", "H", "H", "C", "H", "H", "H", "O", "Si", "C", "H", "H", "H", "C", "H", "H", "H", "C", "H", "H", "H", "O", "Si", "C", "H", "H", "H", "C", "H", "H", "H", "C", "H", "H", "H", "O", "Si", "C", "H", "H", "H", "C", "H", "H", "H", "C", "H", "H", "H"], "positions": [[7.535, 10.621, 3.332], [5.86, 1.102, 3.332], [11.262, 7.448, 3.332], [2.133, 4.275, 3.332], [8.264, 12.061, 3.355], [6.589, 2.542, 3.355], [-0.866, 8.888, 3.355], [2.862, 5.715, 3.355], [9.266, 0.518, 3.774], [5.539, 3.691, 3.774], [10.942, 10.037, 3.774], [1.812, 6.864, 3.774], [3.929, 9.813, 3.843], [2.254, 0.294, 3.843], [7.656, 6.64, 3.843], [11.383, 3.467, 3.843], [5.402, 9.162, 3.898], [1.675, 12.335, 3.898], [9.129, 5.989, 3.898], [0.0, 2.816, 3.898], [4.058, 11.358, 4.29], [2.383, 1.84, 4.29], [7.785, 8.186, 4.29], [11.512, 5.013, 4.29], [6.907, 9.536, 4.345], [5.232, 0.017, 4.345], [10.634, 6.363, 4.345], [1.505, 3.19, 4.345], [9.48, 12.096, 4.414], [7.806, 2.577, 4.414], [0.351, 8.923, 4.414], [4.078, 5.75, 4.414], [9.103, 1.722, 4.841], [5.376, 4.891, 4.851], [10.777, 11.235, 4.859], [1.648, 8.069, 4.844], [2.956, 9.016, 4.861], [-0.775, 12.19, 4.862], [6.68, 5.845, 4.863], [10.409, 2.672, 4.862], [6.918, 10.131, 5.857], [5.268, 0.625, 5.845], [10.663, 6.981, 5.841], [1.503, 3.776, 5.863], [8.898, 1.124, 6.319], [5.184, 4.301, 6.34], [10.587, 10.657, 6.356], [1.441, 7.495, 6.333], [5.871, 8.218, 7.307], [2.117, 11.4, 7.245], [9.609, 5.052, 7.246], [0.484, 1.877, 7.356], [6.507, 9.701, 7.362], [4.837, 0.178, 7.337], [10.245, 6.536, 7.337], [1.119, 3.361, 7.382], [5.409, 10.712, 7.982], [3.737, 1.198, 7.933], [9.136, 7.54, 7.944], [0.033, 4.375, 8.024], [9.595, 1.155, 7.773], [5.857, 4.319, 7.811], [-1.627, 10.663, 7.844], [2.13, 7.53, 7.791], [11.092, 0.571, 7.704], [7.369, 3.768, 7.749], [-0.115, 10.103, 7.788], [3.624, 6.938, 7.712], [2.197, 9.033, 8.389], [-1.566, 12.164, 8.45], [5.899, 5.824, 8.407], [9.673, 2.662, 8.356], [5.094, 7.219, 8.315], [1.381, 10.426, 8.314], [8.867, 4.057, 8.287], [12.546, 0.871, 8.347], [7.78, 9.74, 8.348], [6.108, 0.209, 8.328], [11.528, 6.579, 8.311], [2.42, 3.417, 8.336], [5.315, 12.055, 8.885], [3.639, 2.504, 8.882], [8.999, 8.839, 8.907], [-0.086, 5.734, 8.901], [8.717, 0.238, 8.752], [4.998, 3.373, 8.789], [10.348, 9.724, 8.813], [1.268, 6.603, 8.775], [8.755, 12.333, 2.0], [7.08, 2.814, 2.0], [-0.375, 9.16, 2.0], [3.353, 5.987, 2.0], [3.405, 9.703, 2.474], [1.73, 0.184, 2.474], [7.132, 6.53, 2.474], [10.859, 3.357, 2.474], [5.032, 7.808, 9.825], [1.414, 11.071, 9.802], [8.901, 4.652, 9.794], [12.442, 1.46, 9.854], [4.664, 8.687, 9.975], [1.063, 11.958, 9.944], [8.459, 5.487, 9.989], [12.068, 2.336, 9.998], [5.148, 11.709, 10.447], [5.458, 12.626, 11.813], [7.28, 12.638, 12.204], [9.907, 0.333, 11.358], [9.515, 0.614, 13.054], [7.682, 11.657, 12.463], [7.002, 1.687, 11.445], [7.681, 2.141, 10.716], [5.99, 1.742, 11.037], [7.04, 2.309, 12.346], [4.456, 11.868, 13.183], [4.82, 10.87, 13.437], [4.494, 12.479, 14.091], [3.408, 11.771, 12.889], [-0.292, 5.424, 10.467], [-0.157, 6.426, 11.803], [11.612, 5.673, 13.11], [11.662, 6.233, 14.049], [10.567, 5.636, 12.794], [11.929, 4.646, 13.316], [1.6, 6.523, 12.404], [2.28, 6.826, 11.603], [1.658, 7.288, 13.188], [1.967, 5.587, 12.826], [-0.646, 8.144, 11.293], [0.027, 8.501, 10.506], [11.191, 8.216, 10.915], [-0.548, 8.844, 12.129], [8.722, 8.353, 10.409], [8.104, 8.149, 11.935], [9.368, 8.71, 13.179], [9.679, 9.743, 12.99], [8.918, 8.678, 14.178], [10.263, 8.089, 13.197], [6.553, 9.142, 12.191], [6.611, 9.67, 13.147], [6.389, 9.885, 11.409], [5.676, 8.491, 12.219], [7.654, 6.36, 12.181], [8.483, 5.652, 12.127], [7.203, 6.255, 13.175], [6.881, 6.059, 11.464], [3.391, 2.017, 10.395], [3.183, 2.667, 11.918], [3.771, 1.445, 13.186], [4.853, 1.323, 13.19], [3.473, 1.793, 14.181], [3.317, 0.46, 13.039], [4.203, 4.223, 11.986], [3.877, 4.963, 11.249], [4.161, 4.698, 12.971], [5.25, 3.986, 11.773], [1.369, 2.928, 12.196], [1.187, 3.321, 13.201], [0.927, 3.62, 11.475], [0.842, 1.973, 12.108]], "held_atoms": [0, 1, 2, 3, 4, 5, 6, 7, 8, 9, 10, 11, 12, 13, 14, 15, 16, 17, 18, 19, 20, 21, 22, 23, 24, 25, 26, 27, 28, 29, 30, 31, 88, 89, 90, 91, 92, 93, 94, 95], "kicked_atoms": [97, 101], "direction_of_the_kick": [0, 0, 1], "moves_of_over_0.2_Å_by_the_end_of_the_trial_at_7.402_eV": {"O 48": [-0.21, 0.18, -0.1], "O 57": [0.17, 0.24, 0.06], "O 64": [0.05, 0.16, -0.15], "O 68": [-0.03, 0.03, -0.26], "O 70": [0.13, 0.17, -0.18], "O 77": [0.1, 0.18, -0.02], "Si 81": [0.05, 0.24, 0.04], "O 85": [0.0, 0.32, 0.11], "O 97": [-0.29, -2.32, 6.13], "H 100": [0.22, 0.09, -0.04], "H 101": [0.08, -2.28, 5.7], "H 102": [-0.11, -0.12, 0.15], "H 103": [0.08, 0.2, -0.15], "H 111": [0.15, 0.15, 0.23], "H 139": [-0.11, -0.18, 0.06], "O 146": [0.0, 0.32, 0.04], "H 150": [-0.11, -0.29, -0.07], "H 151": [0.04, -0.04, -0.32], "C 152": [0.01, 0.07, 0.33], "H 153": [0.09, 0.14, 0.38], "H 154": [-0.06, -0.03, 0.37], "H 155": [0.02, 0.06, 0.4], "H 159": [0.02, 0.05, 0.19]}}, "run_times": ["r²SCAN relaxation in VASP (160 atoms): 1,295 s on 32 vCPUs (AMD EPYC).", "single point in VASP (r²SCAN), 6 runs (158 to 160 atoms): 108 to 545 s each on 32 vCPUs (AMD EPYC, Intel Xeon).", "single points of a free atom or molecule in VASP, in several spin states (r²SCAN), 3 runs (2 atoms): 40 to 80 s each on 16 vCPUs (AMD EPYC, Intel Xeon).", "a leg of a r²SCAN trajectory in VASP, 24 runs (160 atoms): 2,376 to 4,915 s each on 32 vCPUs (AMD EPYC, Intel Xeon).", "single points in VASP (r²SCAN, r²SCAN+rVV10, PBEsol, RPBE), 2 runs (158 to 160 atoms): 162 to 287 s each on 32 vCPUs (AMD EPYC).", "single points of a free atom or molecule in VASP, in several spin states (r²SCAN, r²SCAN+rVV10, PBEsol, RPBE) (2 atoms): 91 s on 16 vCPUs (AMD EPYC).", "r²SCAN single point in VASP, with Bader's charges by critic2 (160 atoms): 120 s on 32 vCPUs (AMD EPYC).", "single points in VASP (r²SCAN, HSE06), 2 runs (158 to 160 atoms): 545 to 1,509 s each on 32 vCPUs (AMD EPYC).", "single points of a free atom or molecule in VASP, in several spin states (r²SCAN, HSE06) (2 atoms): 56 s on 16 vCPUs (AMD EPYC)."]}